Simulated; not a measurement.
{"formula": "Y2MgNi", "space_group": "P4/mmm", "property": "plasma frequency and Fermi velocity", "method": {"name": "r²SCAN", "program": "The DFT code and BoltzTraP2 26.3.1", "known_error": "In our tests on 28 metals, its plasma frequencies missed the measured ones by 13% in the median and were mostly too high, most of all in the magnets Fe and FeSn, at 1.7 and 2.6 times the measured."}, "notes": ["BoltzTraP2 interpolated the bands from 216 irreducible k-points. The sums over the Fermi surface are at 300 K, without spin–orbit coupling. The plasma frequency is Drude's, unscreened. All electrons are taken to have one mean free path λ, which isn't calculated. Correlations that make electrons heavier are left out."], "values": {"plasma_frequency_eV": 4.07, "rms_fermi_velocity_1e5_m_per_s": 4.68, "resistivity_times_mean_free_path_1e-16_ohm_m2": 14.7, "lowest_plasma_frequency_eV": 3.23, "highest_plasma_frequency_eV": 4.44, "resistivity_times_mean_free_path_along_best_axis_1e-16_ohm_m2": 13.2, "resistivity_times_mean_free_path_along_worst_axis_1e-16_ohm_m2": 18.9}, "structure": {"cell": {"a": 3.45, "c": 7.887}, "sites": [["Y", "2g", 0, 0, 0.2967], ["Mg", "1c", 0.5, 0.5, 0], ["Ni", "1d", 0.5, 0.5, 0.5]], "relaxed_in": "r²SCAN", "starting_structure": "a calculated one from the Alexandria database"}, "ground_state": {"method": "r²SCAN", "program": "dft", "energy_above_hull_meV_per_atom": 34, "magnetic_order": "none"}, "notes_on_the_results": {"notes": ["The plasma frequency is 4.44 eV in the ab plane and 3.23 along c, with a root mean square of 4.07. On their own k-mesh, these sums have 0.68 states per eV and atom at the Fermi level.", "The resistivity times λ is 13.2 × 10⁻¹⁶ Ω m² in the ab plane and 18.9 along c, with a harmonic mean of 14.7."]}, "run_times": {"this_property": ["r²SCAN single point with band energies, 3 runs (4 atoms, 486 k-points): from 10 s (bands at 90 k-points) to 13 s (bands at 216 k-points) on 4 vCPUs (AMD EPYC), summing to 34 s.", "BoltzTraP2, band interpolation and Boltzmann transport, 2 runs (4 atoms, 4 bands): 6 s (90 irreducible k-points) and 6 s (216 irreducible k-points) on 4 vCPUs (AMD EPYC).", "Together these used 3.1 vCPU-minutes."]}}